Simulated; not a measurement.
{"series": "decomposition of an adsorbed fragment, as the top layers change (reaction: Si₂H₅* → SiH(SiH₃)* + H*; crystal: Si; face: (001)-2×1; cover of the other sites: none; site: the two atoms of one dimer; other atom's group: H)", "what_changes": "the top layers", "about": "These values are gathered from the members' own records, and the series may have further members that aren't given here. A pair of members is compared in the methods that have both. The methods disagree on it if two put it in opposite orders, each by more than any stated margin, and it's otherwise too close to tell if one is within that margin. Signs are counted likewise. A percentage is null where the mean size is within the margin. Agreement between methods doesn't show that they're right.", "quantities": [{"quantity": "the reaction energy, in eV", "methods_and_checks": ["Plane-wave PAW DFT on slabs in the DFT code, with no zero-point terms. A learned potential proposed the structures, r²SCAN+rVV10 converged them, and any other method is a single point on those. This sort of step missed our check against measurements. Against a barrier that we estimated from the measured lifetime of SiH₃ on Si(001) and an assumed prefactor, with zero-point terms added and the lowest of our mechanisms, r²SCAN+rVV10 was 0.34 eV too low (36% of its size). On the same structures the error was 0.34 eV (37%) in HSE06-D3(BJ), 0.53 eV (56%) in rev-vdW-DF2, 0.40 eV (43%) in RPBE. RPBE has no dispersion term, so can put a state that dispersion binds, as it does a large adsorbed molecule, far too high. The methods' agreement is therefore also counted without it."], "members": [{"member": "the crystal's own, at the two atoms of one dimer (Si–Si₂H₅ and Si–H)", "note": "Its own record lists a doubt. In one of its states a bare dimer is flat, and the methods disagree on what that costs.", "r²SCAN+rVV10": -0.76, "HSE06-D3(BJ)": -0.68, "rev-vdW-DF2": -0.64, "RPBE": -0.71}, {"member": "with its top layer of Ge, at the two atoms of one dimer (Ge–Si₂H₅ and Ge–H)", "note": "Its own record lists a doubt.", "r²SCAN+rVV10": -0.21, "HSE06-D3(BJ)": -0.14, "rev-vdW-DF2": -0.05, "RPBE": -0.1}], "agreement": {"margin": 0.03, "all methods but RPBE": {"on_each_member's_sign": {"agree": 2, "disagree": 0}, "on_each_pair's_order": {"agree": 1, "disagree": 0}}, "all methods": {"on_each_member's_sign": {"agree": 2, "disagree": 0}, "on_each_pair's_order": {"agree": 1, "disagree": 0}}, "HSE06-D3(BJ) against r²SCAN+rVV10": {"on_each_member's_sign": {"agree": 2, "disagree": 0}, "on_each_pair's_order": {"agree": 1, "disagree": 0}, "mean_difference": 0.075, "mean_absolute_difference_as_percent_of_the_mean_size": 15.5, "mean_absolute_difference_in_changes_between_members_as_percent_of_their_mean_size": 1.8}, "rev-vdW-DF2 against r²SCAN+rVV10": {"on_each_member's_sign": {"agree": 2, "disagree": 0}, "on_each_pair's_order": {"agree": 1, "disagree": 0}, "mean_difference": 0.14, "mean_absolute_difference_as_percent_of_the_mean_size": 28.9, "mean_absolute_difference_in_changes_between_members_as_percent_of_their_mean_size": 7.3}, "RPBE against r²SCAN+rVV10": {"on_each_member's_sign": {"agree": 2, "disagree": 0}, "on_each_pair's_order": {"agree": 1, "disagree": 0}, "mean_difference": 0.08, "mean_absolute_difference_as_percent_of_the_mean_size": 16.5, "mean_absolute_difference_in_changes_between_members_as_percent_of_their_mean_size": 10.9}}}]}